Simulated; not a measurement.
{"formula": "C11H10N2O2", "space_group": "Cc", "property": "effective masses", "method": {"name": "r²SCAN+rVV10 without spin–orbit coupling or phonons, as the bare bands' conductivity masses, averaged over each edge's carriers at 300 K", "program": "The DFT code and BoltzTraP2 26.3.1"}, "notes": ["A carrier's mass is the harmonic mean over directions.", "The distance to the next band is the least at one k-point, among the states within 0.1 eV of the edge.", "Values are capped at 50 mₑ. A heavier mass is only rough, and the interpolation's noise can make it far too light.", "Coordinates of k are in the reciprocal axes of the conventional cell.", "The remaining notes are on the crystal's structure and ground state.", "In a crystal of molecules, the gap in r²SCAN+rVV10 was typically 35 to 45% narrower than by G₀W₀ in our tests."], "structure": {"cell": {"a": 8.408, "b": 18.766, "c": 6.94, "beta": 121.6}, "sites": [["C", "4a", 0, 0.0278, 0], ["C", "4a", -0.0133, 0.2083, 0.3874], ["C", "4a", 0.147, 0.4785, 0.3865], ["C", "4a", 0.2524, 0.4605, 0.9226], ["C", "4a", 0.2359, 0.4142, 0.4102], ["C", "4a", 0.2732, 0.0933, 0.1162], ["C", "4a", 0.3081, 0.1246, 0.9621], ["C", "4a", 0.3326, 0.123, 0.3265], ["C", "4a", 0.4021, 0.1899, 0.0177], ["C", "4a", 0.4263, 0.1877, 0.3785], ["C", "4a", 0.4607, 0.222, 0.226], ["H", "4a", -0.0192, 0.1922, 0.2333], ["H", "4a", 0.0307, 0.2269, 0.7706], ["H", "4a", 0.0034, 0.4812, 0.3426], ["H", "4a", 0.1297, 0.2034, 0.5307], ["H", "4a", 0.1923, 0.4078, 0.9057], ["H", "4a", 0.1635, 0.3638, 0.384], ["H", "4a", 0.2547, 0.1006, 0.7973], ["H", "4a", 0.302, 0.0964, 0.442], ["H", "4a", 0.3943, 0.3253, 0.9143], ["H", "4a", 0.4729, 0.2123, 0.5406], ["O", "4a", 0.1814, 0.0278, 0.0597], ["O", "4a", 0.4262, 0.219, 0.8557], ["N", "4a", 0.4306, 0.4627, 0.9804], ["N", "4a", 0.4137, 0.4102, 0.4662]], "relaxed_in": "r²SCAN+rVV10", "starting_structure": "a measured one from the Crystallography Open Database"}, "values": {"electron_mass_mₑ": 8.4, "electron_masses_by_direction_mₑ": {"along c": 3.2, "normal to the bc plane": 23, "along b": "over 50"}, "electron_density_of_states_mass_mₑ": 7.6, "effective_density_of_conduction_states_at_300_K_per_cm3": 5.2e+20, "conduction_bottom_at": "Γ", "distance_to_the_next_conduction_band_eV": 0.25, "hole_mass_mₑ": 13, "hole_masses_by_direction_mₑ": {"at 12° from a": 8.0, "along b": 14, "at 12° from the normal to the ab plane": 41}, "hole_density_of_states_mass_mₑ": 12, "effective_density_of_valence_states_at_300_K_per_cm3": 1.1e+21, "valence_top_at": "near k = (0.27, 0, 0.33)", "distance_to_the_next_valence_band_eV": 0.0}, "ground_state": {"method": "r²SCAN+rVV10", "program": "dft", "energy_above_hull_meV_per_atom": 258, "magnetic_order": "none"}, "notes_on_the_results": {"notes": ["Electrons, whose edge lies at Γ: 3.20 mₑ along c, 23.4 normal to the bc plane and 330 along b, with a harmonic mean of 8.37. Their density-of-states mass, with all bands and valleys, is 7.59 mₑ. At the edge's own wavevector, the next band lies 0.43 eV higher. Among the states within 0.1 eV of the edge, that vertical distance falls to about 0.25 eV.", "The remaining notes are on the crystal's structure and ground state.", "Its volume ends 7% smaller than in the measured structure from which it began. The calculation leaves out thermal and zero-point expansion."], "on_the_method": {"known_error": "We have no test on crystals of molecules or on bands as narrow as its electrons' and holes', whose masses depend strongly on the functional, and whose real carriers often hop as small polarons."}}, "run_times": {"this_property": ["r²SCAN+rVV10 single point with band energies, 6 runs (50 atoms, 20 k-points): from 11 s (bands at 40 k-points) to 90 s (bands at 256 k-points) on 16 vCPUs, summing to 4.4 min.", "BoltzTraP2, band interpolation and Boltzmann transport (50 atoms, 4 bands, 295 irreducible k-points): 3 s on 4 vCPUs (AMD EPYC).", "Together these used 71 vCPU-minutes."]}}